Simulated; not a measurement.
{"conductor": "Ru (hcp)", "grain_boundary": "asymmetric 64° boundary (8 -9 1 12)/(3 2 -5 -18)", "guest": "O", "series": ["One O atom in each repeat of the asymmetric 64° boundary (8 -9 1 12)/(3 2 -5 -18) of Ru (hcp)"], "method_of_the_energies": "Plane-wave PAW DFT in our DFT code, at 0 K, without vibrations or spin–orbit coupling. The periodic cell has 288 atoms, and two boundaries about 16 Å apart, which an inversion makes alike. r²SCAN relaxed its atoms (to 0.015 eV/Å, on a coarser mesh, and without the program's test for saddles) and its third vector. The energies are single points on a mesh of 16 k-points in the whole zone, in a single layer along the normal, with a Gaussian smearing of 0.15 eV extrapolated to none, and with the search for lower electronic states on. Those in PBEsol and RPBE are on r²SCAN's structures, scaled evenly to each method's own bulk volume. The plane waves fade out smoothly around 540 eV in r²SCAN, 510 eV in PBEsol and 510 eV in RPBE. The segregation energy is the cost of moving the guest to the boundary from the perfect crystal, so a negative one favours the boundary. In the perfect crystal the guest has the lowest of 3 forms that r²SCAN relaxed, in holes that a learned potential proposed or in an atom's place. That cell is fixed, and has 144 sites and 66 k-points. Any of the host's atoms that are gained or lost count at the bulk's energy. The clean boundary has the same cutoffs and k-points.", "method_of_the_resistance": "Landauer transmission at zero bias between two semi-infinite perfect crystals, from plane-wave PAW DFT in our DFT code, in r²SCAN, PBEsol and LAK (the meta-GGA of Lebeda, Aschebrock and Kümmel), all on one structure. The junction's potential comes from a slab of 420 atoms, with about 15 Å or more of each crystal, k-points that span 38 Å or more, a Gaussian smearing of 0.1 eV and no search for lower electronic states. Each crystal's potential comes from a bulk run of its own. The plane waves fade out smoothly around 540 eV in r²SCAN, 510 eV in PBEsol and 570 eV in LAK. The conductance per area, G, is averaged over the electrons' energies at 300 K, with the atoms at rest, and is summed over 42 inequivalent k-points in r²SCAN, on a fixed mesh of 10×8. With G₁ and G₂ the perfect crystals' ballistic conductances, the specific resistance is 1/G − (1/G₁ + 1/G₂)/2, a formula that takes the arriving electrons' directions to be randomised. 1 fΩ m² is 10⁻¹⁵ Ω m². The junction is one boundary of the periodic cell, cut midway to the next on each side, and not relaxed again. The program's second, refined self-consistent run was left out.", "structure_found_by": "The clean boundary is the lowest that r²SCAN relaxed after a search on learned potentials. The learned potential PET-MAD relaxed one O atom in each of 186 of the boundary's holes, which gave 159 unlike sites that lie within 4 Å of its plane and beside a disturbed atom. This series takes that potential's three lowest, and others spread evenly over its ranks. This one was number 12 from the lowest, and r²SCAN relaxed it, with no annealing. The guests repeat with the cell.", "tests": "For three lone O and C atoms at such boundaries in Ru and Cu, finer meshes at the boundary changed the segregation energy by at most 0.025 eV (2.5%). A finer sum over k-points, with 15 Å of each crystal in place of 11, changed the added resistance by at most 3% of itself. Thicker grains weren't tested with a guest. Without one, grains about 1.7 times as thick changed the resistance by 7% in MoSi2, by 4% in Cu and by under 2% in seven other conductors. On 15 ordered grain boundaries in 11 conductors, 25 Å of each crystal in the slab changed the resistance by at most 0.5%. As a second code, SIESTA with TBtrans repeated 21 of our smaller general boundaries and faults in PBEsol, on the same structures and by the same formula. Of those, 9 had guests, and all were drawn at random. Our DFT code's whole resistance differed from SIESTA's by a median 0.9%, and by at most 19%.", "lab_check": "We found no usable measurement of what a known amount of an impurity adds to a boundary's resistance. On elemental metals' clean boundaries this method missed its lab check, as in earlier studies, since real polycrystals resisted up to several times as much. These energies haven't been compared with measurements.", "geometry": {"chosen": "At random, from the boundaries with unlike planes on the two sides that fit a small periodic cell, are turned by over 15° and lie over 10° from a symmetric one. It stands for a general boundary, but isn't a draw from a real film's.", "lower grain": {"plane": "(8 -9 1 12)", "along_x": "[-2 -5 7 -3]"}, "upper grain": {"plane": "(3 2 -5 -18)", "along_x": "[-5 -2 7 -3]"}, "disorientation_deg": 64, "that_smallest_equivalent_rotation's_axis_from_the_boundary's_normal_deg": 71, "largest_strain_of_either_grain_in_the_plane_percent": 0.09, "r²SCAN_lattice_constants_A": [2.704, 2.704, 4.262]}, "doubts": ["Some of these results are doubtful; see the notes after them."], "guests_per_nm2": 0.8, "segregation_energy_eV": {"r²SCAN": -2.04, "PBEsol": -2.13, "RPBE": -1.93}, "resistance": {"r²SCAN": {"specific_resistance_fOhm_m2": 0.741, "conductance_per_fOhm_m2": 0.7573, "perfect_crystal's_ballistic_conductance_per_fOhm_m2": {"lower grain": 1.69, "upper grain": 1.76}, "percent_of_channels_reflected": {"lower grain": 55.2, "upper grain": 57.0}, "percent_that_must_reflect_for_want_of_a_channel_at_the_same_wavevector_of_this_cell": {"lower grain": 2.0, "upper grain": 6.0}, "change_in_the_resistance_on_every_other_k_point_percent": -0.2}, "PBEsol": {"specific_resistance_fOhm_m2": 0.744, "conductance_per_fOhm_m2": 0.7541, "perfect_crystal's_ballistic_conductance_per_fOhm_m2": {"lower grain": 1.68, "upper grain": 1.75}, "percent_of_channels_reflected": {"lower grain": 55.2, "upper grain": 57.0}, "percent_that_must_reflect_for_want_of_a_channel_at_the_same_wavevector_of_this_cell": {"lower grain": 2.0, "upper grain": 6.0}, "change_in_the_resistance_on_every_other_k_point_percent": -0.2}, "LAK": {"specific_resistance_fOhm_m2": 0.746, "conductance_per_fOhm_m2": 0.7556, "perfect_crystal's_ballistic_conductance_per_fOhm_m2": {"lower grain": 1.7, "upper grain": 1.77}, "percent_of_channels_reflected": {"lower grain": 55.5, "upper grain": 57.3}, "percent_that_must_reflect_for_want_of_a_channel_at_the_same_wavevector_of_this_cell": {"lower grain": 2.0, "upper grain": 6.0}, "change_in_the_resistance_on_every_other_k_point_percent": -0.2}}, "its_range_across_methods_as_percent_of_their_mean": 0.7, "resistivity_that_one_such_boundary_across_a_line_every_10_nm_would_add_uOhm_cm": {"r²SCAN": 7.41, "PBEsol": 7.44, "LAK": 7.46}, "the_clean_boundary": {"r²SCAN_energy_J_m2": 2.11, "specific_resistance_fOhm_m2": {"r²SCAN": 0.692, "PBEsol": 0.692, "LAK": 0.699}}, "added_resistance": {"fOhm_m2": {"r²SCAN": 0.05, "PBEsol": 0.052, "LAK": 0.048}, "as_percent_of_the_clean": {"r²SCAN": 7.2, "PBEsol": 7.5, "LAK": 6.8}, "agreement": "Every method has the resistance rise.", "fOhm_m2_on_every_other_k_point": {"r²SCAN": 0.047, "PBEsol": 0.049, "LAK": 0.046}}, "the_boundary": {"about": "In r²SCAN, against the perfect crystal with as many atoms. An atom is disturbed if its dozen or so nearest neighbours lie, as a root mean square, over 0.26 Å from their places on either side. Those counts, the distances and the holes are of the host's atoms alone. A guest's neighbours reach to 1.25 times its shortest bond to another element, allowing for the atoms' sizes.", "guests": [{"height_over_the_boundary's_plane_A": 0.7, "neighbours_A": [["Ru", 1.98], ["Ru", 2.0], ["Ru", 2.02], ["Ru", 2.04]], "Voronoi_volume_A3": 11.4, "Bader_charge_e": -0.97}], "the_guest_in_the_bulk": {"sort": "an added atom", "neighbours_A": [["Ru", 1.88], ["Ru", 1.91], ["Ru", 1.91], ["Ru", 1.91]], "Voronoi_volume_A3": 9.9, "Bader_charge_e": -0.98}, "farthest_that_a_host_atom_moved_A": 1.75, "with_the_guests": {"repeat's_area_A2": 124.5, "excess_volume_A3_per_A2": 0.34, "disturbed_atoms_per_nm2": 37.0, "thickness_of_their_layer_A": 6.1, "change_in_pairs_within_3.24_A_per_nm2": {"Ru–Ru": -16.9}, "shortest_distances_A": {"Ru–Ru": {"here": 2.29, "in_the_bulk": 2.64}}, "roomiest_hole's_distance_to_its_atoms_A": {"here": 2.26, "in_the_bulk": 1.89}}, "clean": {"repeat's_area_A2": 124.5, "excess_volume_A3_per_A2": 0.28, "disturbed_atoms_per_nm2": 32.9, "thickness_of_their_layer_A": 5.3, "change_in_pairs_within_3.24_A_per_nm2": {"Ru–Ru": -15.3}, "shortest_distances_A": {"Ru–Ru": {"here": 2.32, "in_the_bulk": 2.64}}, "roomiest_hole's_distance_to_its_atoms_A": {"here": 2.22, "in_the_bulk": 1.89}}}, "structure": {"repeat_in_the_plane_A": [[10.6408, 0.0, 0.0], [1.3638, 11.6981, 0.0]], "lower_crystal": {"fills_the_heights_below_A": 0.0, "vectors_A": [[-10.6408, 0.0, 0.0], [-1.3638, -11.6981, 0.0], [2.4041, -1.2175, 0.2169]], "atoms_A": [["Ru", 1.792, 7.584, -2.567], ["Ru", 1.282, 7.027, -0.036]]}, "atoms_between_A": [["Ru", 10.723, 4.678, 0.037], ["Ru", 3.688, 5.817, 0.184], ["Ru", 2.482, 3.448, 0.252], ["Ru", 6.09, 4.59, 0.4], ["Ru", 4.885, 2.239, 0.474], ["Ru", 8.499, 3.368, 0.629], ["Ru", 7.3, 1.011, 0.693], ["Ru", 0.245, 2.152, 0.84], ["Ru", 11.063, 11.504, 0.904], ["Ru", 2.659, 0.941, 1.059], ["Ru", 2.827, 10.287, 1.13], ["Ru", 6.419, 11.42, 1.275], ["Ru", 5.231, 9.073, 1.323], ["Ru", 8.846, 10.204, 1.474], ["Ru", 7.64, 7.851, 1.547], ["Ru", 11.233, 9.002, 1.698], ["Ru", 10.036, 6.633, 1.77], ["Ru", 3.006, 7.771, 1.888], ["Ru", 1.802, 5.416, 1.983], ["Ru", 5.409, 6.558, 2.124], ["Ru", 4.201, 4.184, 2.201], ["Ru", 7.805, 5.32, 2.33], ["Ru", 6.602, 2.946, 2.418], ["Ru", 10.22, 4.114, 2.582], ["Ru", 9.014, 1.756, 2.684], ["Ru", 1.957, 2.898, 2.769], ["Ru", 0.756, 0.52, 2.863], ["Ru", 4.384, 1.667, 3.015], ["Ru", 4.54, 11.032, 3.089], ["Ru", 6.788, 0.447, 3.232], ["Ru", 6.955, 9.791, 3.26], ["Ru", 10.535, 10.924, 3.459], ["Ru", 9.363, 8.598, 3.512], ["Ru", 1.128, 7.378, 3.646], ["Ru", 2.325, 9.73, 3.69], ["Ru", 4.709, 8.516, 3.851], ["Ru", 3.511, 6.188, 3.936], ["Ru", 7.145, 7.277, 4.08], ["Ru", 5.941, 4.921, 4.121], ["Ru", 9.502, 6.104, 4.311], ["Ru", 8.326, 3.716, 4.369], ["Ru", 1.314, 4.854, 4.553], ["Ru", 10.75, 2.511, 4.63], ["Ru", 3.655, 3.723, 4.7], ["Ru", 2.475, 1.291, 4.792], ["Ru", 6.143, 2.373, 4.935], ["Ru", 4.916, 0.052, 5.084], ["Ru", 8.518, 1.187, 5.301], ["Ru", 8.67, 10.552, 5.302], ["Ru", 0.252, 0.001, 5.394], ["Ru", 11.069, 9.367, 5.531], ["Ru", 4.054, 10.436, 5.66], ["Ru", 6.405, 9.226, 5.674], ["Ru", 2.877, 8.101, 5.718], ["Ru", 5.235, 6.869, 5.816], ["Ru", 11.222, 6.9, 6.048], ["Ru", 8.923, 8.018, 6.095], ["Ru", 10.017, 4.399, 6.219], ["Ru", 7.65, 5.708, 6.22], ["Ru", 4.199, 2.099, 6.531], ["Ru", 5.418, 4.318, 6.549], ["Ru", 3.061, 5.594, 6.554], ["Ru", 1.796, 3.323, 6.72], ["Ru", 7.809, 3.185, 6.867], ["Ru", 6.622, 0.641, 7.021], ["Ru", 1.946, 0.714, 7.214], ["Ru", 10.276, 1.828, 7.254], ["Ru", 10.334, 11.225, 7.405], ["Ru", 2.19, 10.098, 7.408], ["Ru", 6.963, 7.797, 7.657], ["Ru", 4.32, 8.508, 7.834], ["Ru", 6.396, 10.392, 7.87], ["Ru", 0.89, 5.772, 8.051], ["Ru", 10.753, 8.61, 8.114], ["Ru", 5.343, 6.029, 8.273], ["Ru", 4.418, 1.054, 8.556], ["Ru", 9.053, 6.556, 8.601], ["Ru", 9.753, 3.977, 8.64], ["Ru", 3.683, 3.775, 8.663], ["O", 6.887, 2.979, 8.67], ["Ru", 8.364, 1.668, 8.986], ["Ru", 4.115, 10.821, 9.026], ["Ru", 3.078, 6.392, 9.171], ["Ru", 8.455, 9.198, 9.22], ["Ru", 2.023, 1.844, 9.439], ["Ru", 7.417, 4.687, 9.51], ["Ru", 1.412, 11.607, 9.553], ["Ru", 2.377, 8.902, 9.638], ["Ru", 6.433, -0.001, 9.659], ["Ru", 1.415, 4.266, 9.933], ["Ru", 6.74, 7.192, 10.081], ["Ru", 5.62, 2.611, 10.199], ["Ru", 11.26, 6.979, 10.246], ["Ru", 6.002, 9.703, 10.388], ["Ru", 10.321, 2.323, 10.529], ["Ru", 10.67, 9.546, 10.627], ["Ru", 4.923, 5.191, 10.642], ["Ru", 9.572, 5.008, 10.923], ["Ru", 3.915, 0.606, 10.932], ["Ru", 4.313, 7.774, 11.018], ["Ru", 8.611, 0.355, 11.154], ["Ru", 3.3, 3.196, 11.262], ["Ru", 8.957, 7.553, 11.307], ["Ru", 3.586, 10.319, 11.504], ["Ru", 7.9, 2.955, 11.528], ["Ru", 2.544, 5.791, 11.697], ["Ru", 8.219, 10.107, 11.723], ["Ru", 1.541, 1.188, 11.923], ["Ru", 7.193, 5.527, 11.985], ["Ru", 1.854, 8.358, 12.13], ["Ru", 6.183, 0.977, 12.165], ["Ru", 0.826, 3.8, 12.377], ["Ru", 6.495, 8.135, 12.428], ["Ru", 11.852, 10.937, 12.505], ["Ru", 5.486, 3.557, 12.642], ["Ru", 10.786, 6.377, 12.768], ["Ru", 5.823, 10.676, 12.848], ["Ru", 9.764, 1.798, 13.001], ["Ru", 4.776, 6.148, 13.072], ["Ru", 10.105, 8.963, 13.17], ["Ru", 3.761, 1.583, 13.322], ["Ru", 9.077, 4.383, 13.425], ["Ru", 4.093, 8.706, 13.5], ["Ru", 9.41, 11.511, 13.651], ["Ru", 3.074, 4.156, 13.72], ["Ru", 8.394, 6.969, 13.856], ["Ru", 3.407, 11.291, 13.93], ["Ru", 7.364, 2.398, 14.062], ["Ru", 2.372, 6.736, 14.147], ["Ru", 7.707, 9.536, 14.284], ["Ru", 1.358, 2.165, 14.359], ["Ru", 6.669, 4.983, 14.515], ["Ru", 1.686, 9.315, 14.573], ["Ru", 5.653, 0.415, 14.713], ["Ru", 0.665, 4.757, 14.818], ["Ru", 5.981, 7.554, 14.948], ["Ru", 10.283, 0.174, 15.005], ["Ru", 4.96, 2.998, 15.169], ["Ru", 10.619, 7.334, 15.241], ["Ru", 5.298, 10.128, 15.385], ["Ru", 9.59, 2.769, 15.452], ["Ru", 4.266, 5.571, 15.604], ["Ru", 9.932, 9.896, 15.665], ["Ru", 3.241, 1.002, 15.823]], "upper_crystal": {"fills_the_heights_above_A": 15.846, "vectors_A": [[-10.6408, 0.0, 0.0], [-1.3638, -11.6981, 0.0], [-1.0267, -4.5604, 0.2167]], "atoms_A": [["Ru", 3.242, 1.012, 15.81], ["Ru", 2.046, -0.409, 13.932]]}}, "notes_on_the_results": {"doubts": ["The host has changed its form, which the added resistance includes. With the guests taken out again, r²SCAN relaxes it to 0.18 eV a repeat above the clean form, where it has 0.736 fΩ m² against the clean form's 0.692."]}, "run_times": ["relaxations of the guest in the boundary's holes, on the learned potential PET-MAD (288 atoms): 1,490 s on 32 vCPUs (AMD EPYC).", "r²SCAN relaxation of the boundary with its guest, in our DFT code (288 atoms): 25 s on one H200.", "r²SCAN single points of the grains' perfect crystals, in our DFT code, 2 runs (2 atoms): 10 to 17 s each on one H200.", "r²SCAN relaxation of the clean boundary, in our DFT code (286 atoms): 11 s on one H200.", "relaxations of the guest in the perfect crystal's holes, on the learned potential PET-MAD (145 atoms): 95 s on 16 vCPUs (Intel Xeon).", "r²SCAN relaxation of the guest in the perfect crystal, in our DFT code, 3 runs (144 to 145 atoms): 184 to 344 s each on 16 vCPUs (AMD EPYC).", "r²SCAN single point of the perfect supercell, in our DFT code (144 atoms): 56 s on 16 vCPUs (AMD EPYC).", "r²SCAN single point of the guest in the perfect crystal, in our DFT code (145 atoms): 90 s on one H200.", "r²SCAN single point of the perfect supercell, in our DFT code (144 atoms): 72 s on one H200.", "PBEsol relaxation of the bulk, in our DFT code (2 atoms): 8 s on 16 vCPUs (AMD EPYC).", "PBEsol single point of the guest in the perfect crystal, in our DFT code (145 atoms): 56 s on one H200.", "PBEsol single point of the perfect supercell, in our DFT code (144 atoms): 40 s on one H200.", "RPBE relaxation of the bulk, in our DFT code (2 atoms): 9 s on 16 vCPUs (AMD EPYC).", "RPBE single point of the guest in the perfect crystal, in our DFT code (145 atoms): 57 s on one H200.", "RPBE single point of the perfect supercell, in our DFT code (144 atoms): 44 s on one H200.", "r²SCAN single point of the bicrystal with its guests, in our DFT code (288 atoms): 123 s on one H200.", "PBEsol single point of the bicrystal with its guests, in our DFT code (288 atoms): 66 s on one H200.", "PBEsol single points of the grains' perfect crystals, in our DFT code (2 atoms): 16 s on one H200.", "RPBE single point of the bicrystal with its guests, in our DFT code (288 atoms): 58 s on one H200.", "RPBE single points of the grains' perfect crystals, in our DFT code (2 atoms): 11 s on one H200.", "r²SCAN single point of the bicrystal, in our DFT code (286 atoms): 116 s on one H200.", "PBEsol single point of the bicrystal, in our DFT code (286 atoms): 81 s on one H200.", "RPBE single point of the bicrystal, in our DFT code (286 atoms): 64 s on one H200.", "r²SCAN transmission in our DFT code, 3 runs (419 to 420 atoms): 437 to 477 s each on one H200.", "PBEsol transmission in our DFT code, 2 runs (419 to 420 atoms): 386 to 388 s each on one H200.", "LAK transmission in our DFT code, 2 runs (419 to 420 atoms): 477 to 487 s each on one H200.", "r²SCAN relaxation of the boundary with its guests taken out again, in our DFT code (286 atoms): 25 s on one H200."]}